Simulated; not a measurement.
{"formula": "Eu2CdP2", "space_group": "Cmc2_1", "property": "plasma frequency and Fermi velocity", "method": {"name": "r²SCAN+rVV10", "program": "The DFT code and BoltzTraP2 26.3.1", "known_error": "In our tests on 28 metals, its plasma frequencies missed the measured ones by 13% in the median and were mostly too high, most of all in the magnets Fe and FeSn, at 1.7 and 2.6 times the measured."}, "notes": ["BoltzTraP2 interpolated the bands from 430 irreducible k-points. The sums over the Fermi surface are at 300 K, without spin–orbit coupling. The plasma frequency is Drude's, unscreened. All electrons are taken to have one mean free path λ, which isn't calculated. Correlations that make electrons heavier are left out.", "These are the figures of the magnetic order that is given, and can change much with that order.", "The remaining notes are on the crystal's structure and ground state.", "r²SCAN can make the volume of a compound of divalent Eu 5% too small."], "caution": "Some of these results are doubtful; see the notes after them.", "structure": {"cell": {"a": 4.253, "b": 16.189, "c": 7.206}, "sites": [["Eu", "4a", 0, 0.037, 0], ["Eu", "4a", 0, 0.2012, 0.3428], ["Cd", "4a", 0, 0.4011, 0.158], ["P", "4a", 0, 0.1787, 0.7553], ["P", "4a", 0, 0.4384, 0.7945]], "relaxed_in": "r²SCAN+rVV10", "starting_structure": "a calculated one, made by putting other elements into a structure from the Materials Project or the Crystallography Open Database and relaxing it with the learned potential PET-OMat"}, "values": {"plasma_frequency_eV": 0.65, "rms_fermi_velocity_1e5_m_per_s": 2.07, "resistivity_times_mean_free_path_1e-16_ohm_m2": 273, "lowest_plasma_frequency_eV": 0.37, "highest_plasma_frequency_eV": 0.98, "resistivity_times_mean_free_path_along_best_axis_1e-16_ohm_m2": 133, "resistivity_times_mean_free_path_along_worst_axis_1e-16_ohm_m2": 636, "spin_polarisation_of_current_percent": 100}, "ground_state": {"method": "r²SCAN+rVV10", "program": "dft", "energy_above_hull_meV_per_atom": 0, "magnetic_order": "ferromagnetic"}, "notes_on_the_results": {"notes": ["The plasma frequency is 0.98 eV along a, 0.41 along b and 0.37 along c, with a root mean square of 0.65.", "The resistivity times λ is 133 × 10⁻¹⁶ Ω m² along a, 535 along b and 636 along c, with a harmonic mean of 273.", "The mean plasma frequency is 0.65 eV for the majority spin and 0.00 eV for the minority spin, which add in squares. In these sums the two spins have 0.09 and 0.00 states per eV and atom. With one relaxation time, the current's spin polarisation is 100%, in favour of the majority spin.", "r²SCAN+rVV10 puts europium's filled 4f states too high, so the real crystal may be a semiconductor, with no Fermi surface.", "In this method it has few carriers, whose number rests on a slight overlap of the bands, so these figures are only rough.", "The remaining notes are on the crystal's structure and ground state.", "r²SCAN puts europium's filled 4f states too high, which often closes a gap, and then makes its magnetic order unreliable. In that functional the crystal's electrons nearly fill whole bands, so the real one may well be a semiconductor.", "r²SCAN+rVV10 can choose the wrong magnetic order in a metal."]}, "run_times": {"this_property": ["r²SCAN+rVV10 single point with band energies, 5 runs (10 atoms, 400 k-points, spin-polarised): from 59 s (bands at 159 k-points) to 2.1 min (bands at 320 k-points) on 16 vCPUs (Intel Xeon), summing to 7.3 min.", "BoltzTraP2, band interpolation and Boltzmann transport, 3 runs (10 atoms, 32 bands): from 7 s (80 irreducible k-points) to 10 s (430 irreducible k-points) on 4 vCPUs (AMD EPYC), summing to 25 s.", "Together these used 2.0 vCPU-hours."]}}